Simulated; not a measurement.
{"formula": "Pt2TiAl", "space_group": "Pmmm", "property": "magnetic ground state among collinear orders", "method": {"name": "r²SCAN", "program": "dft", "known_error": "On metals with no moment on V to Ni or in an f shell in our tests, it told rightly whether a magnet has a net moment or is an antiferromagnet in 4 of 7, gave moments to 7 of 18 that have no magnetic order, and made weak magnets' moments several times too large. Its competing phases and elements may have used any of our builds. Put on one zero, their energies agreed within 0.13 meV per atom in nine of ten, but about one magnetic run in fifty ended in another state."}, "notes": ["The moments are spins alone, and a site's is that within a sphere whose radius is about 0.4 of its atom's shortest bond.", "The values with spin–orbit coupling rest on a further run, with no atom moved and the spins started along c. All the others leave it out.", "r²SCAN can give a metal moments that are too large, or that the real one lacks, and can choose the wrong order."], "caution": "Some of these results are doubtful; see the notes after them.", "values": {"magnetic_order": "antiferromagnetic", "kind_of_order_is_decided_in_this_method": true, "net_moment_μB_per_formula_unit": 0.0, "site_moments_μB": {"Ti": [0.55, -0.55]}, "with_spin_orbit": {"sizes_of_spin_moments_μB": {"Ti": 0.53}}, "without_it_on_the_same_k_points": {"sizes_of_spin_moments_μB": {"Ti": 0.54}}, "list_of_orders": [{"order": "parallel spins (0.7 μB on Ti)", "energy_meV_per_magnetic_atom": 0}, {"order": "spins opposed in none of the Ti–Ti pairs at 2.89 Å, none at 4.09 Å and all at 7.12 Å (0.7 μB on Ti)", "energy_meV_per_magnetic_atom": 2.9}, {"order": "the ground state's order (spins opposed in 1/4 of the Ti–Ti pairs at 2.89 Å, half at 4.09 Å and all at 7.12 Å)", "energy_meV_per_magnetic_atom": 5.2}, {"order": "spins opposed in 1/4 of the Ti–Ti pairs at 2.89 Å, half at 4.09 Å and none at 7.12 Å (0.7 μB on Ti)", "energy_meV_per_magnetic_atom": 6.3}]}, "structure": {"cell": {"a": 3.067, "b": 5.627, "c": 6.923}, "sites": [["Pt", "2q", 0, 0, 0.2696], ["Pt", "2r", 0, 0.5, 0.2721], ["Ti", "2o", 0.5, 0.2546, 0], ["Al", "2p", 0.5, 0.2487, 0.5]], "relaxed_in": "r²SCAN", "starting_structure": "a calculated one, made by putting other elements into a structure from the Materials Project or the Crystallography Open Database and relaxing it with the learned potential PET-OMat"}, "ground_state": {"method": "r²SCAN", "program": "dft", "energy_above_hull_meV_per_atom": 15}, "notes_on_the_results": {"notes": ["By their coarse meshes of k-points, the list's energies can be several meV off.", "The crystal's relaxation began in space group P4/mmm with 4 atoms in the primitive cell, and didn't keep that symmetry.", "Another structure of this formula, one built by analogy with a form of TiPt₂Zn, in space group Pmmn, lies 11 meV per atom below the crystal.", "Spins are parallel out to 2.76 Å, and opposed in all of the Ti–Ti pairs at 2.86 Å and in none at 3.07 Å. The spins form (011) layers 2.2 Å apart, two up and two down. In the usual tetragonal axes of the undistorted crystal, they are (102) layers.", "This is the lowest state found from ten collinear starts. The list's distances and energies, per Ti, are from rougher runs with fewer k-points, on the structure to which parallel spins first relaxed. With the two compared states relaxed and with the full k-points, this state lies 12.6 meV per Ti below parallel spins. The list leaves out further states, from +17.8 up.", "This order ends lower than in the list, after a relaxation that strains the crystal by up to 5.9%.", "Parallel spins gain 8.4 meV per Ti by a distortion that changes the crystal's symmetry, to which an opposed order led, and the comparison allows for that."]}}